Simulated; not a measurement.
{"formula": "Sc3Cu2Ga4", "space_group": "C2/m", "property": "Bader charges", "method": {"name": "r²SCAN, with Bader's analysis of the density", "program": "our DFT code", "known_error": "In our tests on over 100 crystals, our DFT code's and VASP's mean charges of an element differed by 0.01 e in the median, and by about 0.3 e at most, in perchlorates, where our DFT code's match a calculation with all the electrons."}, "notes": ["Sites are numbered by element in the order of the structure's list, and are given only where an element's atoms differ by 0.05 e or more.", "A Bader charge is not an oxidation state: in a salt it's usually smaller, and in an alloy it also counts how the atoms share the space.", "Our own script averages the atoms' charges, and gives any maximum of the density on a bond between two like atoms of a non-metal or metalloid to those atoms.", "Electrons between the atoms, as in an electride, count as an atom's unless the density has a maximum there."], "values": {"mean_charges_e": {"Sc": 1.53, "Cu": -0.8, "Ga": -0.75}, "charges_of_unlike_sites_e": {"Ga1": -0.78, "Ga2": -0.72}, "mean_basin_volumes_Å3": {"Sc": 11.6, "Cu": 18.1, "Ga": 20.2}}, "structure": {"cell": {"a": 9.827, "b": 4.227, "c": 8.016, "beta": 114.4}, "sites": [["Sc", "2a", 0, 0, 0], ["Sc", "4i", 0.33, 0, 0.3444], ["Cu", "4i", 0.3972, 0, 0.7273], ["Ga", "4i", 0.04, 0, 0.3693], ["Ga", "4i", 0.2666, 0, 0.9234]], "relaxed_in": "r²SCAN", "starting_structure": "a calculated one from the Alexandria database"}, "ground_state": {"method": "r²SCAN", "program": "our DFT code", "energy_above_hull_meV_per_atom": 17, "magnetic_order": "none"}, "run_times": {"this_property": ["Our DFT code, r²SCAN single point with Bader charges (9 atoms, 576 k-points): 17 s on 16 vCPUs (AMD EPYC)."]}}